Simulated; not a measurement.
{"material": "amorphous Si₃N₄", "defect": "Ce in place of Si", "method": "These results are calculated by density functional theory, in the hybrid HSE06 unless a key names another functional. The film is modelled by 6 periodic cells, with no surface, which were chosen from 32 for a low energy, a wide gap and few dangling bonds. First learned NEP potentials quenched them from the melt at about 20 K/ps and a chosen density, with springs against gas molecules, and the learned PET-MAD-S 1.6 annealed those. r²SCAN then aged each by keeping whichever of over 100 local disturbances lowered it, and r²SCAN+rVV10 relaxed it to zero stress. Plain r²SCAN then relaxed its atoms once more. Each site is a random Si atom of a cell. The film only relaxes about the defect, and isn't melted or annealed with it, so an impurity that was there during growth may be bonded otherwise. Our plane-wave PAW DFT code relaxed each charge at fixed volume and spin, first in r²SCAN (500 eV) from distorted starts and from the neighbouring charges' structures, and then in HSE06 (450 eV) from the best of those, at Γ. Spin–orbit coupling and zero-point motion are left out. Charged cells have Kumagai and Oba's correction, and vertical levels that of Gake et al., both in our own code, with the film's dielectric constants from perturbation theory in r²SCAN, at Γ in one to three of its cells.", "known_error": "In our tests, mostly on vacancies, H and main-group guests in oxides and nitrides, a site's thermodynamic level in HSE06 moved by 0.05 eV in VASP at the same structures (root mean square), by 0.2 in a cell four times as large, and by 0.2 with 60% more starts, which moved a mean of six sites by 0.1. Most hardly moved, and a few by 1 eV or more. Those starts moved HSE06's vertical levels by 0.4 eV, and formation energies in both HSE06 and r²SCAN by 0.2, apart from two sites in Si₃N₄. Where we compared them, HSE06's gaps of such cells lay from about 1.5 eV under measured ones (SiO₂ and AlN) to about 1 over (Nb₂O₅), so whether a level near an edge is in a real film's gap isn't settled.", "check_against_measurements": "We found no measured level of an identified defect in an amorphous nitride. In HSE06, eleven vertical levels in amorphous oxides were 0.9 eV from measured absorption, photoemission and detrapping energies (root mean square), which misses our bar of 0.6, though an absorption also has the attraction that these leave out. The error in a change was 1.2 eV, against 2.1 for predicting none. HSE06's thermodynamic levels in two silicate glasses failed against redox potentials in melts: under 80% of pairs were in order, and changes were worse than predicting none. A melt compensates each charge and these cells don't, and the errors follow the defect's charge, by about 1 eV for each unit.", "definitions": "A level is the Fermi level at which two relaxed charges are equal in energy, whatever barrier lies between them. A vertical level keeps the atoms of its first charge, and has no attraction between electron and hole. Each method's edges are its own highest filled and lowest empty levels of the same cell with nothing added. They can be tail states, and they and the film's own traps can lie on the miscoordinated atoms that a fast quench leaves. U is the level at which a charge gains an electron less that at which it loses one. It is given only at sites where every carrier is on or beside the defect, and the spin on the Ce changes in both steps with no bond between anions made or broken, so its mean needn't be the difference of the mean levels. A carrier counts as spread if under about half of it lies in a sphere of 15 atoms' volume. So small a cell can't hold a shallow, hydrogen-like state. A state with no unpaired electron is spin-restricted. Each method has its own state of each charge, which is the lowest that it found, except that one with a spread carrier has to be 0.7 eV lower to count, and one with a carrier trapped elsewhere 0.5 eV. Charges that weren't tried can be lower, as the film itself can trap further carriers. A bond is any contact within 0.45 Å of the covalent radii's sum that no third atom bridges at over 80°. Formation energies have the Fermi level at the method's own valence edge, and exchange atoms with fcc Ce and Si. They leave out what the glass itself gained, where undoing the defect shows a gain. If the Ce held all the change, its formal valence would be the charge plus 4. An atom's spin or share is that in its Voronoi cell.", "charges_tried": ["+1", "0", "−1"], "site": "1 of 6", "place_angstrom": [2.7, 9.78, 9.67], "bonds_of_the_Si_that_was_there_in_r2scan": "N at 1.71, N at 1.72, N at 1.75, N at 1.77 Å", "the_host_cells_atoms_by_number_of_bonds_in_r2scan": {"N": {"2": 2, "3": 59, "4": 3}, "Si": {"4": 47, "5": 1}}, "structure_before_relaxing_made_from_the_r2scan_host": {"lattice_angstrom": [[10.575, -0.064, 0.261], [-0.064, 10.598, 0.263], [0.263, 0.264, 11.013]], "positions_angstrom": {"N1": [5.86, 10.84, 11.1], "N2": [1.04, 10.21, 10.11], "N3": [1.37, 6.85, 0.72], "N4": [6.43, 2.37, 1.78], "N5": [6.8, 9.66, 8.43], "N6": [8.39, 6.2, 10.45], "N7": [9.11, 1.7, 3.11], "N8": [3.41, 5.21, 10.64], "N9": [2.42, 2.71, 6.55], "N10": [6.67, 8.37, 11.04], "N11": [2.14, 8.82, 8.37], "N12": [4.31, 4.57, 7.54], "N13": [10.57, 7.93, 3.21], "N14": [2.46, 6.14, 8.75], "N15": [5.8, 4.85, 0.33], "N16": [7.61, 4.13, 3.67], "N17": [10.26, 10.36, 1.89], "N18": [6.0, 1.8, 7.98], "N19": [4.03, 0.7, 6.29], "N20": [7.78, 2.88, 6.27], "N21": [1.61, 2.52, 3.01], "N22": [7.38, 2.46, 10.07], "N23": [0.66, 5.0, 5.82], "N24": [8.38, 9.47, 3.97], "N25": [6.26, 0.21, 5.34], "N26": [8.85, 6.24, 7.53], "N27": [10.48, 2.3, 5.57], "N28": [8.78, 1.52, 8.12], "N29": [8.35, 6.68, 4.36], "N30": [3.2, 0.76, 8.81], "N31": [2.04, 1.33, 0.42], "N32": [7.31, 10.53, 1.84], "N33": [10.16, 8.44, 5.83], "N34": [1.06, 0.19, 6.83], "N35": [1.49, 5.61, 3.24], "N36": [4.04, 6.52, 1.69], "N37": [0.43, 5.0, 10.42], "N38": [5.37, 7.15, 4.33], "N39": [10.44, 2.09, 10.45], "N40": [3.53, 3.65, 1.97], "N41": [6.86, 6.54, 2.11], "N42": [10.54, 3.8, 8.13], "N43": [7.3, 8.27, 6.18], "N44": [0.49, 6.99, 7.58], "N45": [6.46, 5.39, 5.93], "N46": [9.54, 5.72, 2.01], "N47": [3.12, 4.54, 4.73], "N48": [3.68, 8.89, 10.78], "N49": [2.29, 3.32, 9.22], "N50": [8.63, 10.54, 10.34], "N51": [7.07, 4.43, 8.45], "N52": [9.64, 9.11, 8.41], "N53": [4.94, 8.86, 2.1], "N54": [4.69, 2.59, 10.42], "N55": [8.99, 0.14, 5.95], "N56": [4.15, 0.78, 2.23], "N57": [5.3, 2.98, 5.49], "N58": [2.66, 7.0, 5.89], "N59": [3.76, 9.32, 4.57], "N60": [6.28, 6.78, 8.38], "N61": [2.3, 9.06, 2.24], "N62": [4.75, 8.52, 6.75], "N63": [8.3, 3.71, 0.99], "N64": [0.56, 10.64, 4.13], "Si65": [5.8, 1.62, 9.67], "Si66": [0.72, 9.53, 2.73], "Si67": [7.63, 9.87, 5.49], "Si68": [2.42, 4.09, 3.21], "Si69": [3.72, 9.75, 2.94], "Si70": [4.95, 8.96, 0.35], "Si71": [2.12, 7.3, 7.59], "Si72": [0.77, 0.85, 11.01], "Si73": [4.17, 4.9, 0.93], "Si74": [7.39, 2.81, 8.03], "Si75": [10.58, 10.13, 5.98], "Si76": [6.89, 6.89, 5.23], "Si77": [8.92, 1.62, 9.87], "Si78": [9.34, 8.07, 4.35], "Si79": [0.84, 3.38, 6.35], "Si80": [9.26, 5.02, 0.46], "Si81": [5.87, 5.29, 7.54], "Si82": [10.4, 5.42, 7.49], "Si83": [5.35, 7.23, 2.63], "Si84": [7.79, 5.95, 8.82], "Si85": [7.97, 2.89, 2.5], "Si86": [0.63, 3.56, 9.45], "Si87": [6.81, 3.87, 5.22], "Si88": [6.26, 8.34, 7.6], "Si89": [1.91, 5.74, 4.95], "Si90": [9.7, 7.76, 7.34], "Si91": [5.56, 1.5, 6.33], "Si92": [8.32, 10.19, 8.65], "Si93": [6.71, 3.36, 0.37], "Si94": [8.81, 0.06, 2.5], "Si95": [3.34, 4.7, 8.97], "Si96": [7.46, 9.94, 11.36], "Si97": [8.1, 5.7, 3.0], "Si98": [3.16, 2.06, 9.98], "Si99": [0.45, 6.52, 2.19], "Si100": [6.74, 6.39, 0.4], "Si101": [1.89, 6.0, 10.43], "Si102": [9.05, 1.78, 6.37], "Si103": [2.88, 2.01, 1.82], "Si104": [3.81, 3.69, 6.05], "Si105": [0.2, 1.76, 3.68], "Si106": [4.66, 10.0, 5.84], "Si107": [2.61, 1.06, 7.12], "Si108": [0.65, 9.73, 8.48], "Si109": [2.79, 7.73, 1.17], "Si110": [4.08, 7.78, 5.33], "Si111": [5.81, 0.81, 1.54], "Ce112": [2.7, 9.78, 9.67]}}, "gap_in_hse06_ev": 4.44, "gap_in_r2scan_ev": 3.48, "levels": [{"charges": "+1/0", "above_valence_edge_in_hse06_ev": 1.14, "below_conduction_edge_in_hse06_ev": 3.3, "above_valence_edge_in_r2scan_ev": 0.53, "notes_on_hse06": ["Here a carrier lies mainly on the film's atoms beyond the defect's first neighbours at charge +1, in a trap that the film has anyway or that the defect made."]}, {"charges": "0/−1", "above_valence_edge_in_hse06_ev": 1.84, "below_conduction_edge_in_hse06_ev": 2.6, "above_valence_edge_in_r2scan_ev": 1.7}], "vertical_levels": [{"from_charge": "0", "to_charge": "+1", "above_valence_edge_in_hse06_ev": 0.08, "below_conduction_edge_in_hse06_ev": 4.35}, {"from_charge": "0", "to_charge": "−1", "above_valence_edge_in_hse06_ev": 2.65, "below_conduction_edge_in_hse06_ev": 1.79}, {"from_charge": "−1", "to_charge": "0", "above_valence_edge_in_hse06_ev": 1.1, "below_conduction_edge_in_hse06_ev": 3.34}], "states_in_hse06": [{"charge": "+1", "unpaired_electrons": 1, "carriers": "some trapped elsewhere in the film", "lowest_of_the_charges_tried_at_fermi_levels": "below 1.14 eV", "formation_energy_in_r2scan_ev": -0.19, "correction_included_in_hse06_ev": 0.45, "bonds_of_the_added_Ce": "N at 2.10, N at 2.18, N at 2.20, N at 2.50, N at 2.72, N at 2.90, N at 3.15 Å", "atoms_with_most_spin": [{"atom": "N2", "spin": 0.71, "from_the_added_atom_angstrom": 3.3, "bonds": "Si at 1.69, Si at 1.71 Å"}, {"atom": "N30", "spin": 0.2, "from_the_added_atom_angstrom": 2.2, "bonds": "Si at 1.74, Si at 1.75, Ce at 2.20 Å"}], "unpaired_electrons_tried_in_either_method": [1], "starts": {"HSE06": 3, "r²SCAN": 14}, "largest_force_ev_per_angstrom": 0.017, "relaxed_positions_of_atoms_that_moved_over_0.15_angstrom": {"N2": [0.97, 10.36, 10.03], "N11": [2.18, 8.86, 8.1], "N19": [4.05, 0.65, 6.45], "N30": [2.86, 0.9, 8.72], "N48": [3.85, 8.67, 10.86], "N53": [5.01, 8.84, 2.24], "Si70": [5.02, 8.87, 0.54], "Si107": [2.5, 1.16, 7.03], "Si108": [0.79, 9.83, 8.44], "Ce112": [3.96, 9.63, 8.9]}}, {"charge": "0", "unpaired_electrons": 0, "lowest_of_the_charges_tried_at_fermi_levels": "above 1.14 eV and below 1.84 eV", "formation_energy_in_r2scan_ev": 0.34, "bonds_of_the_added_Ce": "N at 2.08, N at 2.13, N at 2.19, N at 2.58, N at 2.82, N at 3.00, N at 3.11, N at 3.19 Å", "unpaired_electrons_tried_in_either_method": [0], "starts": {"HSE06": 1, "r²SCAN": 8}, "largest_force_ev_per_angstrom": 0.039, "relaxed_positions_of_atoms_that_moved_over_0.15_angstrom": {"N11": [2.14, 8.87, 8.03], "N30": [3.11, 1.03, 8.65], "N48": [3.86, 8.64, 10.87], "N53": [5.02, 8.83, 2.24], "Si70": [5.02, 8.87, 0.53], "Si107": [2.53, 1.19, 7.03], "Ce112": [3.84, 9.66, 8.93]}}, {"charge": "−1", "unpaired_electrons": 1, "carriers": "on or beside the defect", "lowest_of_the_charges_tried_at_fermi_levels": "above 1.84 eV", "formation_energy_in_r2scan_ev": 2.05, "correction_included_in_hse06_ev": -0.05, "bonds_of_the_added_Ce": "N at 2.23, N at 2.25, N at 2.27, N at 2.55, N at 2.83, N at 2.84, N at 3.08, Si at 3.31 Å", "atoms_with_most_spin": [{"atom": "Ce112", "spin": 0.98}], "unpaired_electrons_tried_in_either_method": [1], "starts": {"HSE06": 1, "r²SCAN": 8}, "largest_force_ev_per_angstrom": 0.033, "relaxed_positions_of_atoms_that_moved_over_0.15_angstrom": {"N2": [0.9, 10.29, 10.06], "N11": [2.14, 8.88, 8.0], "N30": [3.09, 1.06, 8.65], "N36": [4.02, 6.44, 1.85], "N48": [3.86, 8.6, 10.91], "N53": [5.03, 8.83, 2.26], "Si70": [5.0, 8.85, 0.55], "Si88": [6.37, 8.29, 7.52], "Si107": [2.54, 1.18, 7.06], "Si108": [0.81, 9.83, 8.51], "Ce112": [4.04, 9.66, 8.91]}}]}